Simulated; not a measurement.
{"formula": "Rb2AuSbS4", "space_group": "Pbcm", "property": "electric field gradients and quadrupole couplings", "method": {"name": "r²SCAN+rVV10", "program": "dft", "known_error": "These runs use's own PAW data, which differ from the ground state's."}, "notes": ["The gradients are for atoms at rest. Vzz is the tensor's principal value of largest size. A coupling is the size of eQVzz/h, for the isotope's tabulated quadrupole moment Q (Stone, IAEA, INDC(NDS)-0833, 2021). A site's number counts its element's sites in the structure's order.", "Spin–orbit coupling is left out, which can move the gradients at and beside Au and Sb. In our tests it moved some heavy elements' by next to nothing, and Bi's in Bi₂Se₃ by over half.", "The remaining notes are on the crystal's structure and ground state.", "The gap in r²SCAN+rVV10 is typically 20 to 30% too narrow, by our tests."], "caution": "Some of these results are doubtful; see the notes after them.", "values": {"sites": {"Rb1": {"Vzz_1e21_V_per_m2": 2.3, "asymmetry": 0.21, "isotope": "87Rb", "quadrupole_coupling_size_MHz": 7.43, "highest_NQR_line_MHz": 3.74}, "Rb2": {"Vzz_1e21_V_per_m2": -3.03, "asymmetry": 0.32, "isotope": "87Rb", "quadrupole_coupling_size_MHz": 9.78, "highest_NQR_line_MHz": 4.97}, "Au": {"Vzz_1e21_V_per_m2": -55.7, "asymmetry": 0.04, "Vzz_axis": "along b (towards a neighbouring S)", "isotope": "197Au", "quadrupole_coupling_size_MHz": 737, "highest_NQR_line_MHz": 369}, "Sb": {"Vzz_1e21_V_per_m2": -8.46, "asymmetry": 0.42, "isotope": "121Sb", "quadrupole_coupling_size_MHz": 111, "highest_NQR_line_MHz": 32.3}, "S1": {"Vzz_1e21_V_per_m2": 21.4, "asymmetry": 0.04, "isotope": "33S", "quadrupole_coupling_size_MHz": 35.9, "highest_NQR_line_MHz": 17.9}, "S2": {"Vzz_1e21_V_per_m2": 20.1, "asymmetry": 0.05, "isotope": "33S", "quadrupole_coupling_size_MHz": 33.7, "highest_NQR_line_MHz": 16.8}, "S3": {"Vzz_1e21_V_per_m2": -15.2, "asymmetry": 0.98, "isotope": "33S", "quadrupole_coupling_size_MHz": 25.5, "highest_NQR_line_MHz": 14.6}}}, "structure": {"cell": {"a": 6.699, "b": 20.055, "c": 7.159}, "sites": [["Rb", "4d", 0.0959, 0.17, 0.25], ["Rb", "4d", 0.3014, 0.488, 0.25], ["Au", "4c", 0.6019, 0.25, 0], ["Sb", "4d", 0.2058, 0.8902, 0.25], ["S", "4d", 0.0997, 0.3373, 0.25], ["S", "4d", 0.1962, 0.0058, 0.25], ["S", "8e", 0.3957, 0.636, 0.0214]], "relaxed_in": "r²SCAN+rVV10", "starting_structure": "a calculated one from the Materials Project"}, "ground_state": {"method": "r²SCAN+rVV10", "program": "dft", "energy_above_hull_meV_per_atom": 10, "magnetic_order": "none"}, "notes_on_the_results": {"notes": ["Among the atoms of Au, Vzz lies along 2 different directions.", "By Löwdin's projections in the DFT code, Au's d orbitals hold 9.68 electrons, and dxy + dx²−y² − (dxz + dyz)/2 − dz² is +0.26, with z along the axis of Vzz. These counts move charge from anions to cations, so they compare only between sites with like neighbours, and to about 0.03 electron. A positive imbalance makes Vzz more positive, but uneven p orbitals, which aren't counted, often outweigh it.", "The gradient at Au is less sure than the known error says. Those of linear gold(I) were 11 to 38% too small, and those of square-planar gold(III) up to 1.9 mm/s off, most of all where the measured one is near zero.", "Where the asymmetry is near 1, Vzz's sign and axis say little."]}, "run_times": {"this_property": ["r²SCAN+rVV10 single point with electric field gradients (32 atoms, 50 k-points): 1.9 min on 4 vCPUs (Intel Xeon).", "r²SCAN+rVV10 single point (32 atoms, 50 k-points): 42 s on 16 vCPUs (AMD EPYC).", "Together these used 19 vCPU-minutes."]}}